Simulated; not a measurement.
{"material": "amorphous Ge₂Y₂O₇ on 4H-SiC", "family": "amorphous insulators on GaN and silicon carbide", "design": {"channel": "4H-SiC", "host": "Y", "guest": "Ge", "share": 0.5, "nitrogen": 0}, "what": "one periodic stack of amorphous Ge₂Y₂O₇ and 4H-SiC(0001), with two interfaces", "formula": "Y18C120Ge18H24O75Si120", "method": "Quenched from the melt with the learned potential PET-MAD, and partly relaxed in r²SCAN with the channel's inner planes held. The barriers use this stack's line-up, HSE06 edges for the channel, and dielectric-dependent PBE0 edges for the vibrating glass. The channel is two mirrored halves, whose backs are capped with hydrogen and face each other across a gap.", "check_against_measurements": {"summary": "Barriers for holes were compared with 18 photoemission values from three groups, mostly of simple oxides on GaN. A change of insulator within one group's values was 0.63 eV off, against 1.03 eV for predicting no change, but among the metal oxides alone it was hardly better than predicting no change. Barriers for electrons failed the same check (1.6 eV off, no better than no change), and oxynitrides, the interface's own dipole and the other properties are unchecked.", "properties": {"barrier for holes": {"bar": "missed, with an error in a change of 0.63 eV, where 0.5 was allowed and predicting no change gives 1.03", "least_change_taken_as_resolved": "0.65 eV"}}, "failed": {"barrier for electrons": "an error in a change of 1.63 eV, against a bar of 0.50 and 1.60 for predicting no change"}}, "known_limit": "Against 12 measured cases on GaN and SiC, ten of this method's conduction edges were within about 0.8 eV, as often high as low. MgO's was about 3 eV too low, and that of an oxide of Al and Ti 1.5 eV too high. So a change in the barrier for electrons between insulators was no better than predicting none.", "caveats": ["By our own rule, a cell is partly crystallised if its cations' strongest Bragg peak is over half a perfect crystal's. Glassy ones have 0.15 to 0.4 of it, and some lie between.", "The hybrid's gaps of these glasses can miss those of real films by about 2 eV either way. Silica's is 9.9 eV against a measured 8.9 (Afanas'ev and Stesmans, 2000), and MgO's barriers on GaN are 2.3 eV for holes and 0.1 for electrons, against a measured 1.2 and 2.8 (Supardan and colleagues, 2019)."], "quench_ps": 13.8, "partly_crystallised": false, "strongest_bragg_peak_of_the_cations": 0.274, "barriers_ev": {"electrons": 0.31, "holes": 2.587}, "r2scan_gap_at_one_k_point_ev": 0.043, "largest_force_left_ev_angstrom": 0.074, "structure_from_learned_potential": {"lattice_angstrom": [[9.228, 5.328, 0.0], [-9.228, 5.328, 0.0], [0.0, 0.0, 44.315]], "sites_fractional": [["Si", 0.0017, 0.4997, 0.6185], ["Si", 0.1689, 0.8376, 0.62], ["Si", 0.0022, 0.9973, 0.6187], ["Si", 0.1659, 0.3306, 0.6168], ["Si", 0.3291, 0.6681, 0.6183], ["Si", 0.335, 0.1745, 0.6198], ["Si", 0.4946, 0.5014, 0.6168], ["Si", 0.6649, 0.8364, 0.62], ["Si", 0.5049, 0.0038, 0.6211], ["Si", 0.6651, 0.3377, 0.6185], ["Si", 0.8339, 0.6678, 0.6189], ["Si", 0.8365, 0.1678, 0.6186], ["C", 0.165, 0.6688, 0.6042], ["C", 0.338, 0.0059, 0.6065], ["C", 0.1671, 0.1655, 0.6036], ["C", 0.3292, 0.5018, 0.6032], ["C", 0.4984, 0.8353, 0.6053], ["C", 0.499, 0.3366, 0.6035], ["C", 0.6657, 0.6691, 0.605], ["C", 0.8339, 0.9996, 0.6048], ["C", 0.6681, 0.1686, 0.605], ["C", 0.8353, 0.5014, 0.6046], ["C", 0.0012, 0.8325, 0.604], ["C", 0.0008, 0.3338, 0.6038], ["Si", 0.166, 0.6671, 0.5618], ["Si", 0.3345, 0.0014, 0.5628], ["Si", 0.1668, 0.1661, 0.5615], ["Si", 0.3324, 0.5004, 0.5612], ["Si", 0.4997, 0.8342, 0.5623], ["Si", 0.4995, 0.3335, 0.5615], ["Si", 0.6668, 0.6676, 0.5621], ["Si", 0.8333, 0.9996, 0.5621], ["Si", 0.6665, 0.1665, 0.5622], ["Si", 0.8339, 0.5004, 0.5619], ["Si", 0.0003, 0.833, 0.5619], ["Si", 0.9999, 0.3333, 0.5615], ["C", 0.1667, 0.5, 0.5475], ["C", 0.3333, 0.8333, 0.5475], ["C", 0.1667, 1.0, 0.5475], ["C", 0.3333, 0.3333, 0.5475], ["C", 0.5, 0.6667, 0.5475], ["C", 0.5, 0.1667, 0.5475], ["C", 0.6667, 0.5, 0.5475], ["C", 0.8333, 0.8333, 0.5475], ["C", 0.6667, 1.0, 0.5475], ["C", 0.8333, 0.3333, 0.5475], ["C", 0.0, 0.6667, 0.5475], ["C", 0.0, 0.1667, 0.5475], ["Si", 0.1667, 0.5, 0.5048], ["Si", 0.3333, 0.8333, 0.5048], ["Si", 0.1667, 1.0, 0.5048], ["Si", 0.3333, 0.3333, 0.5048], ["Si", 0.5, 0.6667, 0.5048], ["Si", 0.5, 0.1667, 0.5048], ["Si", 0.6667, 0.5, 0.5048], ["Si", 0.8333, 0.8333, 0.5048], ["Si", 0.6667, 1.0, 0.5048], ["Si", 0.8333, 0.3333, 0.5048], ["Si", 0.0, 0.6667, 0.5048], ["Si", 0.0, 0.1667, 0.5048], ["C", 0.1667, 0.6667, 0.4905], ["C", 0.3333, 0.0, 0.4905], ["C", 0.1667, 0.1667, 0.4905], ["C", 0.3333, 0.5, 0.4905], ["C", 0.5, 0.8333, 0.4905], ["C", 0.5, 0.3333, 0.4905], ["C", 0.6667, 0.6667, 0.4905], ["C", 0.8333, 0.0, 0.4905], ["C", 0.6667, 0.1667, 0.4905], ["C", 0.8333, 0.5, 0.4905], ["C", 0.0, 0.8333, 0.4905], ["C", 0.0, 0.3333, 0.4905], ["Si", 0.1667, 0.6667, 0.4479], ["Si", 0.3333, 0.0, 0.4479], ["Si", 0.1667, 0.1667, 0.4479], ["Si", 0.3333, 0.5, 0.4479], ["Si", 0.5, 0.8333, 0.4479], ["Si", 0.5, 0.3333, 0.4479], ["Si", 0.6667, 0.6667, 0.4479], ["Si", 0.8333, 0.0, 0.4479], ["Si", 0.6667, 0.1667, 0.4479], ["Si", 0.8333, 0.5, 0.4479], ["Si", 0.0, 0.8333, 0.4479], ["Si", 0.0, 0.3333, 0.4479], ["C", 1.0, 0.5, 0.4339], ["C", 0.1667, 0.8333, 0.4339], ["C", 0.0, 0.0, 0.4339], ["C", 0.1667, 0.3333, 0.4339], ["C", 0.3333, 0.6667, 0.4339], ["C", 0.3333, 0.1667, 0.4339], ["C", 0.5, 0.5, 0.4339], ["C", 0.6667, 0.8333, 0.4339], ["C", 0.5, 1.0, 0.4339], ["C", 0.6667, 0.3333, 0.4339], ["C", 0.8333, 0.6667, 0.4339], ["C", 0.8333, 0.1667, 0.4339], ["Si", 1.0, 0.5, 0.3911], ["Si", 0.1667, 0.8333, 0.3911], ["Si", 0.0, 0.0, 0.3911], ["Si", 0.1667, 0.3333, 0.3911], ["Si", 0.3333, 0.6667, 0.3911], ["Si", 0.3333, 0.1667, 0.3911], ["Si", 0.5, 0.5, 0.3911], ["Si", 0.6667, 0.8333, 0.3911], ["Si", 0.5, 1.0, 0.3911], ["Si", 0.6667, 0.3333, 0.3911], ["Si", 0.8333, 0.6667, 0.3911], ["Si", 0.8333, 0.1667, 0.3911], ["C", 0.1667, 0.6667, 0.3769], ["C", 0.3333, 0.0, 0.3769], ["C", 0.1667, 0.1667, 0.3769], ["C", 0.3333, 0.5, 0.3769], ["C", 0.5, 0.8333, 0.3769], ["C", 0.5, 0.3333, 0.3769], ["C", 0.6667, 0.6667, 0.3769], ["C", 0.8333, 0.0, 0.3769], ["C", 0.6667, 0.1667, 0.3769], ["C", 0.8333, 0.5, 0.3769], ["C", 0.0, 0.8333, 0.3769], ["C", 0.0, 0.3333, 0.3769], ["H", 0.1667, 0.6667, 0.3528], ["H", 0.3333, 0.0, 0.3528], ["H", 0.1667, 0.1667, 0.3528], ["H", 0.3333, 0.5, 0.3528], ["H", 0.5, 0.8333, 0.3528], ["H", 0.5, 0.3333, 0.3528], ["H", 0.6667, 0.6667, 0.3528], ["H", 0.8333, 0.0, 0.3528], ["H", 0.6667, 0.1667, 0.3528], ["H", 0.8333, 0.5, 0.3528], ["H", 0.0, 0.8333, 0.3528], ["H", 0.0, 0.3333, 0.3528], ["Si", 0.9993, 0.5109, 0.9988], ["Si", 0.167, 0.8367, 0.0005], ["Si", 0.0019, 0.0031, 0.0006], ["Si", 0.162, 0.3366, 0.0003], ["Si", 0.3345, 0.6718, 0.9989], ["Si", 0.3303, 0.1644, 0.9994], ["Si", 0.4988, 0.4989, 0.9974], ["Si", 0.6659, 0.834, 0.9991], ["Si", 0.5046, 0.0038, 0.0006], ["Si", 0.668, 0.3395, 0.9991], ["Si", 0.8345, 0.6718, 0.0004], ["Si", 0.8364, 0.1742, 0.9991], ["C", 0.1678, 0.6712, 0.014], ["C", 0.3345, 0.0012, 0.0142], ["C", 0.1667, 0.1702, 0.0143], ["C", 0.3335, 0.5022, 0.0131], ["C", 0.5011, 0.8356, 0.0144], ["C", 0.4969, 0.3328, 0.0132], ["C", 0.6645, 0.6659, 0.0136], ["C", 0.8345, 0.0043, 0.0134], ["C", 0.6698, 0.1722, 0.014], ["C", 0.8334, 0.505, 0.0147], ["C", 0.0015, 0.8374, 0.0152], ["C", 0.9988, 0.3412, 0.014], ["Si", 0.1668, 0.6673, 0.0565], ["Si", 0.3335, 0.0, 0.0567], ["Si", 0.1669, 0.1674, 0.0567], ["Si", 0.3339, 0.5005, 0.056], ["Si", 0.5001, 0.8334, 0.0565], ["Si", 0.4993, 0.3334, 0.056], ["Si", 0.6658, 0.6659, 0.0562], ["Si", 0.8334, 0.0007, 0.0562], ["Si", 0.6676, 0.1679, 0.0564], ["Si", 0.8334, 0.5007, 0.0566], ["Si", 0.0001, 0.8338, 0.0571], ["Si", 0.9995, 0.335, 0.0565], ["C", 0.1667, 0.5, 0.0709], ["C", 0.3333, 0.8333, 0.0709], ["C", 0.1667, 1.0, 0.0709], ["C", 0.3333, 0.3333, 0.0709], ["C", 0.5, 0.6667, 0.0709], ["C", 0.5, 0.1667, 0.0709], ["C", 0.6667, 0.5, 0.0709], ["C", 0.8333, 0.8333, 0.0709], ["C", 0.6667, 1.0, 0.0709], ["C", 0.8333, 0.3333, 0.0709], ["C", 0.0, 0.6667, 0.0709], ["C", 0.0, 0.1667, 0.0709], ["Si", 0.1667, 0.5, 0.1136], ["Si", 0.3333, 0.8333, 0.1136], ["Si", 0.1667, 1.0, 0.1136], ["Si", 0.3333, 0.3333, 0.1136], ["Si", 0.5, 0.6667, 0.1136], ["Si", 0.5, 0.1667, 0.1136], ["Si", 0.6667, 0.5, 0.1136], ["Si", 0.8333, 0.8333, 0.1136], ["Si", 0.6667, 1.0, 0.1136], ["Si", 0.8333, 0.3333, 0.1136], ["Si", 0.0, 0.6667, 0.1136], ["Si", 0.0, 0.1667, 0.1136], ["C", 0.1667, 0.6667, 0.1279], ["C", 0.3333, 0.0, 0.1279], ["C", 0.1667, 0.1667, 0.1279], ["C", 0.3333, 0.5, 0.1279], ["C", 0.5, 0.8333, 0.1279], ["C", 0.5, 0.3333, 0.1279], ["C", 0.6667, 0.6667, 0.1279], ["C", 0.8333, 0.0, 0.1279], ["C", 0.6667, 0.1667, 0.1279], ["C", 0.8333, 0.5, 0.1279], ["C", 0.0, 0.8333, 0.1279], ["C", 0.0, 0.3333, 0.1279], ["Si", 0.1667, 0.6667, 0.1705], ["Si", 0.3333, 0.0, 0.1705], ["Si", 0.1667, 0.1667, 0.1705], ["Si", 0.3333, 0.5, 0.1705], ["Si", 0.5, 0.8333, 0.1705], ["Si", 0.5, 0.3333, 0.1705], ["Si", 0.6667, 0.6667, 0.1705], ["Si", 0.8333, 0.0, 0.1705], ["Si", 0.6667, 0.1667, 0.1705], ["Si", 0.8333, 0.5, 0.1705], ["Si", 0.0, 0.8333, 0.1705], ["Si", 0.0, 0.3333, 0.1705], ["C", 1.0, 0.5, 0.1845], ["C", 0.1667, 0.8333, 0.1845], ["C", 0.0, 0.0, 0.1845], ["C", 0.1667, 0.3333, 0.1845], ["C", 0.3333, 0.6667, 0.1845], ["C", 0.3333, 0.1667, 0.1845], ["C", 0.5, 0.5, 0.1845], ["C", 0.6667, 0.8333, 0.1845], ["C", 0.5, 1.0, 0.1845], ["C", 0.6667, 0.3333, 0.1845], ["C", 0.8333, 0.6667, 0.1845], ["C", 0.8333, 0.1667, 0.1845], ["Si", 1.0, 0.5, 0.2273], ["Si", 0.1667, 0.8333, 0.2273], ["Si", 0.0, 0.0, 0.2273], ["Si", 0.1667, 0.3333, 0.2273], ["Si", 0.3333, 0.6667, 0.2273], ["Si", 0.3333, 0.1667, 0.2273], ["Si", 0.5, 0.5, 0.2273], ["Si", 0.6667, 0.8333, 0.2273], ["Si", 0.5, 1.0, 0.2273], ["Si", 0.6667, 0.3333, 0.2273], ["Si", 0.8333, 0.6667, 0.2273], ["Si", 0.8333, 0.1667, 0.2273], ["C", 0.1667, 0.6667, 0.2415], ["C", 0.3333, 0.0, 0.2415], ["C", 0.1667, 0.1667, 0.2415], ["C", 0.3333, 0.5, 0.2415], ["C", 0.5, 0.8333, 0.2415], ["C", 0.5, 0.3333, 0.2415], ["C", 0.6667, 0.6667, 0.2415], ["C", 0.8333, 0.0, 0.2415], ["C", 0.6667, 0.1667, 0.2415], ["C", 0.8333, 0.5, 0.2415], ["C", 0.0, 0.8333, 0.2415], ["C", 0.0, 0.3333, 0.2415], ["H", 0.1667, 0.6667, 0.2656], ["H", 0.3333, 0.0, 0.2656], ["H", 0.1667, 0.1667, 0.2656], ["H", 0.3333, 0.5, 0.2656], ["H", 0.5, 0.8333, 0.2656], ["H", 0.5, 0.3333, 0.2656], ["H", 0.6667, 0.6667, 0.2656], ["H", 0.8333, 0.0, 0.2656], ["H", 0.6667, 0.1667, 0.2656], ["H", 0.8333, 0.5, 0.2656], ["H", 0.0, 0.8333, 0.2656], ["H", 0.0, 0.3333, 0.2656], ["O", 0.6599, 0.3441, 0.6544], ["O", 0.6685, 0.83, 0.9633], ["Ge", 0.8811, 0.7795, 0.8075], ["Y", 0.9497, 0.6988, 0.8683], ["Ge", 0.9417, 0.5102, 0.7361], ["O", 0.6225, 0.9557, 0.7741], ["Y", 0.6945, 0.1792, 0.7599], ["O", 0.2094, 0.8188, 0.8591], ["Y", 0.7718, 0.3896, 0.823], ["Ge", 0.5548, 0.0239, 0.9267], ["Ge", 0.1594, 0.227, 0.8918], ["Y", 0.0088, 0.7942, 0.6904], ["O", 0.5991, 0.669, 0.9033], ["O", 0.1948, 0.1945, 0.705], ["O", 0.6457, 0.6564, 0.7384], ["O", 0.8689, 0.7315, 0.769], ["O", 0.37, 0.3118, 0.8202], ["Ge", 0.1689, 0.1931, 0.7453], ["O", 0.5133, 0.7329, 0.7059], ["O", 0.353, 0.3839, 0.8798], ["O", 0.8431, 0.5878, 0.9128], ["O", 0.1435, 0.3335, 0.9638], ["O", 0.104, 0.659, 0.9076], ["O", 0.561, 0.2179, 0.7958], ["Y", 0.1121, 0.4796, 0.8722], ["O", 0.1665, 0.3209, 0.6538], ["O", 0.4082, 0.9035, 0.7117], ["O", 0.6679, 0.9736, 0.9108], ["O", 0.0102, 0.9905, 0.6549], ["O", 0.1737, 0.9245, 0.7237], ["O", 0.0293, 0.8563, 0.9178], ["O", 0.6716, 0.3562, 0.9634], ["O", 0.2361, 0.4687, 0.7002], ["O", 0.5758, 0.2022, 0.7209], ["Ge", 0.4413, 0.2786, 0.7874], ["O", 0.2497, 0.4973, 0.8317], ["O", 0.8524, 0.861, 0.7049], ["Ge", 0.2761, 0.7919, 0.893], ["O", 0.1659, 0.3839, 0.912], ["O", 0.8474, 0.1719, 0.6552], ["O", 0.8489, 0.6878, 0.9638], ["O", 0.6123, 0.8924, 0.8489], ["O", 0.5373, 0.4531, 0.7712], ["O", 0.4714, 0.5001, 0.6532], ["Ge", 0.258, 0.9685, 0.8284], ["O", 0.6538, 0.8385, 0.6569], ["Y", 0.8128, 0.8852, 0.926], ["Y", 0.7732, 0.8914, 0.7507], ["O", 0.1547, 0.84, 0.9628], ["O", 0.0005, 0.5354, 0.9622], ["Y", 0.3648, 0.0819, 0.699], ["O", 0.6072, 0.2021, 0.9136], ["O", 0.049, 0.8666, 0.8254], ["O", 0.3168, 0.6709, 0.6554], ["O", 0.3407, 0.6721, 0.8871], ["O", 0.7579, 0.2028, 0.8539], ["O", 0.0662, 0.2243, 0.8585], ["Ge", 0.5486, 0.8986, 0.6905], ["O", 0.8185, 0.9022, 0.8031], ["O", 0.5156, 0.0119, 0.9646], ["Y", 0.4044, 0.5468, 0.7395], ["O", 0.1752, 0.8442, 0.6563], ["Y", 0.9435, 0.0844, 0.6897], ["Ge", 0.3182, 0.3555, 0.6786], ["O", 0.983, 0.1232, 0.9149], ["Y", 0.4721, 0.8101, 0.8074], ["Ge", 0.161, 0.0098, 0.9404], ["Y", 0.7383, 0.2553, 0.6864], ["Ge", 0.7492, 0.2811, 0.8873], ["Y", 0.3835, 0.5709, 0.9286], ["O", 0.0109, 0.4908, 0.6561], ["O", 0.3397, 0.1996, 0.6568], ["Ge", 0.3808, 0.4503, 0.8427], ["O", 0.2999, 0.1577, 0.7628], ["O", 0.7023, 0.4052, 0.8724], ["Ge", 0.1694, 0.5631, 0.6798], ["O", 0.1017, 0.6332, 0.7081], ["O", 0.2099, 0.3573, 0.7622], ["O", 0.7153, 0.0354, 0.7082], ["O", 0.8286, 0.5728, 0.7186], ["O", 0.3129, 0.1404, 0.9627], ["O", 0.0648, 0.5946, 0.7653], ["O", 0.5356, 0.6236, 0.8385], ["Y", 0.8483, 0.0738, 0.837], ["O", 0.9824, 0.0894, 0.7449], ["O", 0.3435, 0.658, 0.7722], ["Y", 0.2558, 0.8052, 0.7503], ["Y", 0.1095, 0.448, 0.7921], ["O", 0.4579, 0.4195, 0.7057], ["Ge", 0.6334, 0.7571, 0.8675], ["Y", 0.6224, 0.4335, 0.9243], ["O", 0.9871, 0.5231, 0.842], ["Y", 0.652, 0.6498, 0.6865], ["O", 0.336, 0.6759, 0.9627], ["O", 0.8256, 0.8491, 0.8702], ["O", 0.9161, 0.3426, 0.9067], ["O", 0.8944, 0.3348, 0.7252], ["O", 0.83, 0.6683, 0.6554], ["O", 0.2354, 0.1307, 0.9081], ["Ge", 0.9953, 0.2729, 0.9358], ["O", 0.7853, 0.4392, 0.7676], ["O", 0.374, 0.947, 0.9133], ["O", 0.7931, 0.6176, 0.8276], ["O", 0.4953, 0.4919, 0.9601], ["Ge", 0.989, 0.6768, 0.9393], ["O", 0.3097, 0.8761, 0.7992], ["O", 0.8469, 0.1861, 0.9619], ["Ge", 0.722, 0.558, 0.7548], ["O", 0.0117, 0.0027, 0.9634], ["O", 0.8821, 0.2645, 0.7986], ["O", 0.5222, 0.012, 0.6593]]}, "structure_after_r2scan": {"lattice_angstrom": [[9.228, 5.328, 0.0], [-9.228, 5.328, 0.0], [0.0, 0.0, 44.315]], "sites_fractional": [["Si", 0.003, 0.497, 0.6181], ["Si", 0.1712, 0.8371, 0.6199], ["Si", 0.0023, 0.9956, 0.6183], ["Si", 0.1671, 0.3287, 0.6168], ["Si", 0.3306, 0.6651, 0.6181], ["Si", 0.3358, 0.1713, 0.6186], ["Si", 0.4949, 0.4978, 0.6167], ["Si", 0.6639, 0.8326, 0.6197], ["Si", 0.5065, 0.0029, 0.6206], ["Si", 0.667, 0.3369, 0.6183], ["Si", 0.8361, 0.6655, 0.6182], ["Si", 0.8385, 0.1648, 0.6185], ["C", 0.1664, 0.6675, 0.6045], ["C", 0.3389, 0.0037, 0.606], ["C", 0.1674, 0.1638, 0.6035], ["C", 0.3303, 0.4995, 0.6031], ["C", 0.4988, 0.8332, 0.6053], ["C", 0.5002, 0.3344, 0.6033], ["C", 0.6662, 0.6664, 0.6052], ["C", 0.833, 0.996, 0.6047], ["C", 0.6702, 0.1678, 0.6052], ["C", 0.8366, 0.4993, 0.6043], ["C", 0.0027, 0.8311, 0.6039], ["C", 0.0018, 0.3312, 0.6037], ["Si", 0.1663, 0.6671, 0.5619], ["Si", 0.3348, 0.001, 0.5625], ["Si", 0.167, 0.166, 0.5614], ["Si", 0.3325, 0.5, 0.5611], ["Si", 0.4999, 0.8337, 0.5622], ["Si", 0.5, 0.3333, 0.5614], ["Si", 0.6669, 0.6672, 0.5621], ["Si", 0.8331, 0.999, 0.5621], ["Si", 0.6672, 0.1668, 0.5623], ["Si", 0.8345, 0.5, 0.5618], ["Si", 0.0009, 0.8329, 0.5618], ["Si", 0.0003, 0.333, 0.5614], ["C", 0.1667, 0.5, 0.5475], ["C", 0.3333, 0.8333, 0.5475], ["C", 0.1667, 1.0, 0.5475], ["C", 0.3333, 0.3333, 0.5475], ["C", 0.5, 0.6667, 0.5475], ["C", 0.5, 0.1667, 0.5475], ["C", 0.6667, 0.5, 0.5475], ["C", 0.8333, 0.8333, 0.5475], ["C", 0.6667, 1.0, 0.5475], ["C", 0.8333, 0.3333, 0.5475], ["C", 0.0, 0.6667, 0.5475], ["C", 0.0, 0.1667, 0.5475], ["Si", 0.1667, 0.5, 0.5048], ["Si", 0.3333, 0.8333, 0.5048], ["Si", 0.1667, 1.0, 0.5048], ["Si", 0.3333, 0.3333, 0.5048], ["Si", 0.5, 0.6667, 0.5048], ["Si", 0.5, 0.1667, 0.5048], ["Si", 0.6667, 0.5, 0.5048], ["Si", 0.8333, 0.8333, 0.5048], ["Si", 0.6667, 1.0, 0.5048], ["Si", 0.8333, 0.3333, 0.5048], ["Si", 0.0, 0.6667, 0.5048], ["Si", 0.0, 0.1667, 0.5048], ["C", 0.1667, 0.6667, 0.4905], ["C", 0.3333, 0.0, 0.4905], ["C", 0.1667, 0.1667, 0.4905], ["C", 0.3333, 0.5, 0.4905], ["C", 0.5, 0.8333, 0.4905], ["C", 0.5, 0.3333, 0.4905], ["C", 0.6667, 0.6667, 0.4905], ["C", 0.8333, 0.0, 0.4905], ["C", 0.6667, 0.1667, 0.4905], ["C", 0.8333, 0.5, 0.4905], ["C", 0.0, 0.8333, 0.4905], ["C", 0.0, 0.3333, 0.4905], ["Si", 0.1667, 0.6667, 0.4479], ["Si", 0.3333, 0.0, 0.4479], ["Si", 0.1667, 0.1667, 0.4479], ["Si", 0.3333, 0.5, 0.4479], ["Si", 0.5, 0.8333, 0.4479], ["Si", 0.5, 0.3333, 0.4479], ["Si", 0.6667, 0.6667, 0.4479], ["Si", 0.8333, 0.0, 0.4479], ["Si", 0.6667, 0.1667, 0.4479], ["Si", 0.8333, 0.5, 0.4479], ["Si", 0.0, 0.8333, 0.4479], ["Si", 0.0, 0.3333, 0.4479], ["C", 1.0, 0.5, 0.4339], ["C", 0.1667, 0.8333, 0.4339], ["C", 0.0, 0.0, 0.4339], ["C", 0.1667, 0.3333, 0.4339], ["C", 0.3333, 0.6667, 0.4339], ["C", 0.3333, 0.1667, 0.4339], ["C", 0.5, 0.5, 0.4339], ["C", 0.6667, 0.8333, 0.4339], ["C", 0.5, 1.0, 0.4339], ["C", 0.6667, 0.3333, 0.4339], ["C", 0.8333, 0.6667, 0.4339], ["C", 0.8333, 0.1667, 0.4339], ["Si", 1.0, 0.5, 0.3911], ["Si", 0.1667, 0.8333, 0.3911], ["Si", 0.0, 0.0, 0.3911], ["Si", 0.1667, 0.3333, 0.3911], ["Si", 0.3333, 0.6667, 0.3911], ["Si", 0.3333, 0.1667, 0.3911], ["Si", 0.5, 0.5, 0.3911], ["Si", 0.6667, 0.8333, 0.3911], ["Si", 0.5, 1.0, 0.3911], ["Si", 0.6667, 0.3333, 0.3911], ["Si", 0.8333, 0.6667, 0.3911], ["Si", 0.8333, 0.1667, 0.3911], ["C", 0.1667, 0.6667, 0.3769], ["C", 0.3333, 0.0, 0.3769], ["C", 0.1667, 0.1667, 0.3769], ["C", 0.3333, 0.5, 0.3769], ["C", 0.5, 0.8333, 0.3769], ["C", 0.5, 0.3333, 0.3769], ["C", 0.6667, 0.6667, 0.3769], ["C", 0.8333, 0.0, 0.3769], ["C", 0.6667, 0.1667, 0.3769], ["C", 0.8333, 0.5, 0.3769], ["C", 0.0, 0.8333, 0.3769], ["C", 0.0, 0.3333, 0.3769], ["H", 0.1667, 0.6667, 0.3528], ["H", 0.3333, 0.0, 0.3528], ["H", 0.1667, 0.1667, 0.3528], ["H", 0.3333, 0.5, 0.3528], ["H", 0.5, 0.8333, 0.3528], ["H", 0.5, 0.3333, 0.3528], ["H", 0.6667, 0.6667, 0.3528], ["H", 0.8333, 0.0, 0.3528], ["H", 0.6667, 0.1667, 0.3528], ["H", 0.8333, 0.5, 0.3528], ["H", 0.0, 0.8333, 0.3528], ["H", 0.0, 0.3333, 0.3528], ["Si", 0.9971, 0.5063, 0.9994], ["Si", 0.1666, 0.8342, 0.001], ["Si", 0.9995, 0.9987, 0.0011], ["Si", 0.1614, 0.3346, 0.0001], ["Si", 0.3327, 0.6694, 0.9989], ["Si", 0.3283, 0.1618, 0.9992], ["Si", 0.4973, 0.4957, 0.9984], ["Si", 0.6638, 0.8307, 0.9995], ["Si", 0.5027, 0.0011, 0.9996], ["Si", 0.6655, 0.3338, 0.9999], ["Si", 0.8321, 0.6686, 0.0016], ["Si", 0.8359, 0.1693, 0.9989], ["C", 0.1659, 0.6677, 0.0141], ["C", 0.3342, 0.9995, 0.014], ["C", 0.1647, 0.168, 0.014], ["C", 0.332, 0.4999, 0.013], ["C", 0.499, 0.8337, 0.0141], ["C", 0.4953, 0.3295, 0.0135], ["C", 0.6624, 0.6632, 0.0141], ["C", 0.8324, 0.0001, 0.0135], ["C", 0.6684, 0.1673, 0.0135], ["C", 0.8307, 0.5006, 0.0148], ["C", 0.0004, 0.834, 0.0155], ["C", 0.9974, 0.3373, 0.0138], ["Si", 0.1668, 0.667, 0.0566], ["Si", 0.3339, 0.0, 0.0566], ["Si", 0.1669, 0.1674, 0.0566], ["Si", 0.3336, 0.5002, 0.056], ["Si", 0.4999, 0.8336, 0.0564], ["Si", 0.499, 0.3328, 0.0562], ["Si", 0.6655, 0.6657, 0.0565], ["Si", 0.8332, 0.0003, 0.0563], ["Si", 0.6676, 0.1669, 0.0563], ["Si", 0.8331, 0.5001, 0.0568], ["Si", 0.0004, 0.8336, 0.0573], ["Si", 0.9994, 0.3344, 0.0564], ["C", 0.1667, 0.5, 0.0709], ["C", 0.3333, 0.8333, 0.0709], ["C", 0.1667, 1.0, 0.0709], ["C", 0.3333, 0.3333, 0.0709], ["C", 0.5, 0.6667, 0.0709], ["C", 0.5, 0.1667, 0.0709], ["C", 0.6667, 0.5, 0.0709], ["C", 0.8333, 0.8333, 0.0709], ["C", 0.6667, 1.0, 0.0709], ["C", 0.8333, 0.3333, 0.0709], ["C", 0.0, 0.6667, 0.0709], ["C", 0.0, 0.1667, 0.0709], ["Si", 0.1667, 0.5, 0.1136], ["Si", 0.3333, 0.8333, 0.1136], ["Si", 0.1667, 1.0, 0.1136], ["Si", 0.3333, 0.3333, 0.1136], ["Si", 0.5, 0.6667, 0.1136], ["Si", 0.5, 0.1667, 0.1136], ["Si", 0.6667, 0.5, 0.1136], ["Si", 0.8333, 0.8333, 0.1136], ["Si", 0.6667, 1.0, 0.1136], ["Si", 0.8333, 0.3333, 0.1136], ["Si", 0.0, 0.6667, 0.1136], ["Si", 0.0, 0.1667, 0.1136], ["C", 0.1667, 0.6667, 0.1279], ["C", 0.3333, 0.0, 0.1279], ["C", 0.1667, 0.1667, 0.1279], ["C", 0.3333, 0.5, 0.1279], ["C", 0.5, 0.8333, 0.1279], ["C", 0.5, 0.3333, 0.1279], ["C", 0.6667, 0.6667, 0.1279], ["C", 0.8333, 0.0, 0.1279], ["C", 0.6667, 0.1667, 0.1279], ["C", 0.8333, 0.5, 0.1279], ["C", 0.0, 0.8333, 0.1279], ["C", 0.0, 0.3333, 0.1279], ["Si", 0.1667, 0.6667, 0.1705], ["Si", 0.3333, 0.0, 0.1705], ["Si", 0.1667, 0.1667, 0.1705], ["Si", 0.3333, 0.5, 0.1705], ["Si", 0.5, 0.8333, 0.1705], ["Si", 0.5, 0.3333, 0.1705], ["Si", 0.6667, 0.6667, 0.1705], ["Si", 0.8333, 0.0, 0.1705], ["Si", 0.6667, 0.1667, 0.1705], ["Si", 0.8333, 0.5, 0.1705], ["Si", 0.0, 0.8333, 0.1705], ["Si", 0.0, 0.3333, 0.1705], ["C", 1.0, 0.5, 0.1845], ["C", 0.1667, 0.8333, 0.1845], ["C", 0.0, 0.0, 0.1845], ["C", 0.1667, 0.3333, 0.1845], ["C", 0.3333, 0.6667, 0.1845], ["C", 0.3333, 0.1667, 0.1845], ["C", 0.5, 0.5, 0.1845], ["C", 0.6667, 0.8333, 0.1845], ["C", 0.5, 1.0, 0.1845], ["C", 0.6667, 0.3333, 0.1845], ["C", 0.8333, 0.6667, 0.1845], ["C", 0.8333, 0.1667, 0.1845], ["Si", 1.0, 0.5, 0.2273], ["Si", 0.1667, 0.8333, 0.2273], ["Si", 0.0, 0.0, 0.2273], ["Si", 0.1667, 0.3333, 0.2273], ["Si", 0.3333, 0.6667, 0.2273], ["Si", 0.3333, 0.1667, 0.2273], ["Si", 0.5, 0.5, 0.2273], ["Si", 0.6667, 0.8333, 0.2273], ["Si", 0.5, 1.0, 0.2273], ["Si", 0.6667, 0.3333, 0.2273], ["Si", 0.8333, 0.6667, 0.2273], ["Si", 0.8333, 0.1667, 0.2273], ["C", 0.1667, 0.6667, 0.2415], ["C", 0.3333, 0.0, 0.2415], ["C", 0.1667, 0.1667, 0.2415], ["C", 0.3333, 0.5, 0.2415], ["C", 0.5, 0.8333, 0.2415], ["C", 0.5, 0.3333, 0.2415], ["C", 0.6667, 0.6667, 0.2415], ["C", 0.8333, 0.0, 0.2415], ["C", 0.6667, 0.1667, 0.2415], ["C", 0.8333, 0.5, 0.2415], ["C", 0.0, 0.8333, 0.2415], ["C", 0.0, 0.3333, 0.2415], ["H", 0.1667, 0.6667, 0.2656], ["H", 0.3333, 0.0, 0.2656], ["H", 0.1667, 0.1667, 0.2656], ["H", 0.3333, 0.5, 0.2656], ["H", 0.5, 0.8333, 0.2656], ["H", 0.5, 0.3333, 0.2656], ["H", 0.6667, 0.6667, 0.2656], ["H", 0.8333, 0.0, 0.2656], ["H", 0.6667, 0.1667, 0.2656], ["H", 0.8333, 0.5, 0.2656], ["H", 0.0, 0.8333, 0.2656], ["H", 0.0, 0.3333, 0.2656], ["O", 0.6633, 0.3453, 0.6544], ["O", 0.6608, 0.8216, 0.9636], ["Ge", 0.8953, 0.7583, 0.804], ["Y", 0.9105, 0.6534, 0.8738], ["Ge", 0.9505, 0.4783, 0.7335], ["O", 0.6203, 0.9245, 0.7715], ["Y", 0.698, 0.1455, 0.7553], ["O", 0.1758, 0.7964, 0.8593], ["Y", 0.7954, 0.3572, 0.819], ["Ge", 0.5472, 0.0068, 0.9254], ["Ge", 0.1588, 0.1933, 0.8915], ["Y", 0.0083, 0.7695, 0.6901], ["O", 0.5809, 0.6471, 0.9045], ["O", 0.197, 0.1722, 0.7046], ["O", 0.6527, 0.6216, 0.7383], ["O", 0.8827, 0.7011, 0.7665], ["O", 0.3842, 0.2595, 0.8211], ["Ge", 0.1746, 0.1575, 0.7452], ["O", 0.5375, 0.7195, 0.7094], ["O", 0.3579, 0.331, 0.88], ["O", 0.8091, 0.5491, 0.9165], ["O", 0.1475, 0.3385, 0.9629], ["O", 0.0799, 0.6349, 0.9067], ["O", 0.571, 0.1789, 0.7935], ["Y", 0.1179, 0.4416, 0.8685], ["O", 0.1702, 0.3215, 0.6542], ["O", 0.4047, 0.8655, 0.7075], ["O", 0.668, 0.9648, 0.9104], ["O", 0.0095, 0.9879, 0.6544], ["O", 0.179, 0.8969, 0.7226], ["O", 0.0074, 0.8253, 0.9198], ["O", 0.6623, 0.3371, 0.9639], ["O", 0.2468, 0.4561, 0.701], ["O", 0.5667, 0.1675, 0.7191], ["Ge", 0.4521, 0.2417, 0.7859], ["O", 0.2759, 0.4608, 0.8314], ["O", 0.8548, 0.8391, 0.7035], ["Ge", 0.2525, 0.7625, 0.8929], ["O", 0.1738, 0.3557, 0.9101], ["O", 0.8499, 0.1621, 0.6552], ["O", 0.8415, 0.6809, 0.965], ["O", 0.6074, 0.8455, 0.8474], ["O", 0.5491, 0.4203, 0.7719], ["O", 0.4706, 0.4902, 0.6533], ["Ge", 0.2319, 0.9062, 0.8256], ["O", 0.6466, 0.8252, 0.6573], ["Y", 0.8026, 0.866, 0.927], ["Y", 0.7691, 0.8582, 0.7474], ["O", 0.1562, 0.8355, 0.9631], ["O", 0.9938, 0.5265, 0.9626], ["Y", 0.3596, 0.0434, 0.6938], ["O", 0.6042, 0.1864, 0.9099], ["O", 0.0721, 0.9013, 0.8141], ["O", 0.3206, 0.6614, 0.6555], ["O", 0.318, 0.6451, 0.8859], ["O", 0.7621, 0.1707, 0.8534], ["O", 0.0677, 0.1901, 0.8575], ["Ge", 0.5564, 0.8718, 0.6893], ["O", 0.8014, 0.8534, 0.8018], ["O", 0.5083, 0.0077, 0.963], ["Y", 0.4123, 0.5161, 0.7399], ["O", 0.1829, 0.8491, 0.6566], ["Y", 0.9462, 0.0733, 0.6901], ["Ge", 0.3213, 0.336, 0.678], ["O", 0.9825, 0.1008, 0.9147], ["Y", 0.4843, 0.7844, 0.805], ["Ge", 0.1508, 0.9858, 0.9422], ["Y", 0.7275, 0.2344, 0.6839], ["Ge", 0.7584, 0.2581, 0.8862], ["Y", 0.3698, 0.5542, 0.9306], ["O", 0.0144, 0.4853, 0.6556], ["O", 0.3396, 0.1902, 0.656], ["Ge", 0.3948, 0.4014, 0.8432], ["O", 0.3043, 0.12, 0.763], ["O", 0.7576, 0.4038, 0.8676], ["Ge", 0.174, 0.5386, 0.6782], ["O", 0.1066, 0.6104, 0.7068], ["O", 0.2235, 0.3236, 0.7623], ["O", 0.7165, 0.0141, 0.7084], ["O", 0.8324, 0.5392, 0.717], ["O", 0.3062, 0.1367, 0.9623], ["O", 0.0751, 0.5592, 0.7626], ["O", 0.5632, 0.5643, 0.8421], ["Y", 0.8543, 0.0505, 0.8325], ["O", 0.9872, 0.0551, 0.7456], ["O", 0.3469, 0.6265, 0.7726], ["Y", 0.2588, 0.7723, 0.7464], ["Y", 0.1245, 0.4208, 0.7918], ["O", 0.4632, 0.3978, 0.7047], ["Ge", 0.6286, 0.7158, 0.8674], ["Y", 0.5883, 0.3925, 0.9269], ["O", 0.0232, 0.4733, 0.8304], ["Y", 0.6539, 0.6213, 0.6859], ["O", 0.3313, 0.672, 0.9626], ["O", 0.8194, 0.8043, 0.8719], ["O", 0.9238, 0.3228, 0.906], ["O", 0.8972, 0.3032, 0.721], ["O", 0.8352, 0.6617, 0.6547], ["O", 0.2215, 0.0842, 0.9074], ["Ge", 0.9985, 0.253, 0.9353], ["O", 0.7956, 0.4052, 0.7654], ["O", 0.368, 0.9226, 0.9102], ["O", 0.8473, 0.6065, 0.8255], ["O", 0.4891, 0.4813, 0.9609], ["Ge", 0.9648, 0.6525, 0.9405], ["O", 0.306, 0.8394, 0.7994], ["O", 0.8508, 0.1751, 0.9615], ["Ge", 0.732, 0.5254, 0.7536], ["O", 0.0065, 0.9923, 0.9638], ["O", 0.8847, 0.2169, 0.7965], ["O", 0.5258, 0.0105, 0.6586]]}, "definitions": "The barrier for holes is the channel's valence edge less the insulator's, and that for electrons is the insulator's conduction edge less the channel's. By our own rule, the glass's valence edge passes over one filled level for every 20 anions, which in oxides usually puts it 0.2 to 0.7 eV under the highest, and with nitrogen can put it further. Its conduction edge passes over up to as many empty levels that are spread over fewer than ten atoms.", "run_times": ["r²SCAN and HSE06 on the channel's crystal (8 atoms): 8 s on 16 vCPUs (Intel Xeon).", "melt, quench and vibrations of the glass with PET-MAD, 6 runs (110 atoms): 1,279 to 2,156 s each on 4 vCPUs (AMD EPYC, Intel Xeon).", "r²SCAN relaxation of the glass in the DFT code, 6 runs (110 atoms): 194 to 451 s each on 16 vCPUs (AMD EPYC, Intel Xeon).", "levels of the glass in the DFT code, once with HSE06 and twice with dielectric-dependent PBE0, 6 runs (110 atoms): 304 to 824 s each on 16 vCPUs (AMD EPYC, Intel Xeon).", "melt and quench of the insulator on the channel with PET-MAD, 10 runs (279 atoms): 930 to 4,121 s each on 16 vCPUs (AMD EPYC).", "r²SCAN relaxation of the stack in the DFT code, 10 runs (375 atoms): 166 to 498 s each on 16 vCPUs (AMD EPYC, Intel Xeon)."]}